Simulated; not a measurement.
{"material": "amorphous Si₆₈P₂₆Y₆ oxide", "family": "silicate glasses and oxynitrides", "design": {"base": "Si", "second": "P", "second_percent": 26, "third": "Y", "third_percent": 6, "fourth": null, "fourth_percent": 0, "nitrogen": 0}, "nominal_atomic_percent": {"O": 67.74, "P": 8.39, "Si": 21.94, "Y": 1.94}, "method": "One cell of this glass, which learned potentials quenched from the melt and DFT then relaxed. One cell's values scatter about the glass's. Springs kept the hot anions from pairing. So fast a quench leaves more disorder than a real glass has, and the composition may really crystallise or unmix. VASP then calculated the cells in r²SCAN+rVV10 at one k-point, without spin. A cell counts as relaxed if no force is over 0.15 eV/Å. A learned potential proposes how the ions follow a strain or a field, and directions in which it slides are pinned. That can leave one cell's modulus a fifth too high. The moduli are Voigt's averages, an upper bound. Neighbours are counted within 1.32 times the cation's usual distance to its three nearest anions, and their means are over the cations. The mean bond length averages each kind of bond's median. The formation energy is from the elements' crystals and molecules, whose runs had their own cutoff and k-meshes, with no correction. The electrons' responses are plain r²SCAN's. The spectrum is of independent electrons on a finer mesh, with the empty bands raised by HSE06's shift. Tauc's line is fitted where α is 30,000 to 200,000 per cm, and no gap is given where it ends well below the cells' lowest transitions. The index is at 633 nm, from ε∞ in a finite field, with that spectrum's dispersion.", "check_against_measurements": {"summary": "Against measurements on dense films and bulk glasses of oxides and oxynitrides, this method's mean error, and its root-mean-square error in a change, were: density 1% low and 5% (45 cases); Young's modulus 18% low and 21% (29 cases); index 1% high and 3% (34 cases); dielectric constant κ 3% low and 37% (76 cases); Tauc gap 13% low and 23% (31 cases, and 1 with no value). Over amorphous materials of all sorts, they were 1% high and 2% for 50 bond lengths, and 1% high and 13% for 53 coordination numbers. No formation energy or thermal conductivity was compared.", "properties": {"density": {"bar": "met", "least_change_taken_as_resolved": "12%"}, "Young's modulus": {"bar": "missed, with an error in a change of 21% (23% among films), against a bar of 11% and 64% for predicting no change", "least_change_taken_as_resolved": "26%"}, "refractive index": {"bar": "missed, with an error in a change of 4.1% among films, against a bar of 3.5% and 19% for predicting no change", "least_change_taken_as_resolved": "7%"}, "dielectric constant κ": {"bar": "missed, with an error in a change of 37% (45% among films), against a bar of 15% and 90% for predicting no change", "least_change_taken_as_resolved": "57%"}, "Tauc gap": {"bar": "missed, with an error in a change of 23%, against a bar of 9% and 39% for predicting no change", "least_change_taken_as_resolved": "26%"}, "mean bond length": {"bar": "missed, with an error in a change of 2.7% among films, against a bar of 2% and 22% for predicting no change", "least_change_taken_as_resolved": "4%"}, "mean coordination number": {"bar": "missed, with an error in a change of 13% (15% among films), against a bar of 10% and 69% for predicting no change", "least_change_taken_as_resolved": "17%"}}}, "atoms_in_the_cell": {"O": 68, "P": 9, "Si": 22, "Y": 1}, "density_g_per_cm3": 2.269, "youngs_modulus_gpa": 45.977, "mean_coordination": 4.062, "mean_bond_length_angstrom": 1.631, "formation_energy_ev_per_atom": -2.791, "static_dielectric_constant": 4.014, "refractive_index": 1.466, "tauc_gap_ev": 7.643, "bulk_modulus_gpa": 28.783, "shear_modulus_gpa": 18.633, "electronic_dielectric_constant": 2.127, "hse06_gap_between_levels_at_gamma_ev": 6.1, "failures": [], "structure_from_the_learned_potential": {"cubic_cell_side_angstrom": 11.44, "positions_angstrom": {"O": [[6.875, 6.407, 4.891], [9.252, 4.134, 9.644], [11.279, 6.726, 2.767], [10.44, 10.253, 10.768], [6.722, 0.364, 1.037], [3.751, 8.16, 2.949], [1.41, 7.639, 5.823], [1.807, 10.196, 8.926], [8.1, 1.978, 5.635], [1.82, 7.28, 1.27], [8.012, 9.698, 1.602], [1.468, 9.836, 0.1], [5.825, 5.227, 2.685], [6.607, 5.827, 0.331], [10.729, 10.723, 8.212], [10.561, 2.216, 6.377], [5.443, 2.167, 2.441], [6.319, 2.791, 0.046], [11.046, 8.099, 0.587], [9.567, 6.058, 7.787], [3.111, 3.056, 3.217], [6.089, 2.584, 7.021], [3.016, 7.835, 7.979], [7.564, 11.349, 3.383], [9.929, 0.031, 4.995], [7.98, 4.28, 3.903], [3.519, 8.698, 10.247], [3.55, 11.203, 10.696], [8.19, 3.894, 7.26], [7.127, 8.105, 6.711], [8.266, 8.428, 4.414], [10.819, 3.134, 0.042], [7.263, 5.705, 8.977], [0.008, 9.09, 4.29], [5.307, 5.12, 7.371], [2.439, 5.576, 6.869], [1.487, 4.099, 4.873], [0.901, 3.871, 2.187], [10.978, 10.451, 1.906], [0.999, 9.936, 6.448], [2.671, 6.281, 9.946], [1.136, 3.47, 7.41], [5.763, 8.583, 4.605], [6.41, 0.856, 9.684], [10.905, 2.224, 8.975], [8.391, 10.801, 9.283], [8.174, 1.482, 8.004], [3.276, 1.331, 1.149], [10.505, 8.266, 6.465], [4.065, 3.762, 0.832], [9.891, 2.48, 3.852], [2.693, 5.668, 3.151], [5.011, 7.029, 9.236], [1.182, 0.892, 7.452], [5.602, 4.125, 4.966], [3.584, 3.311, 6.407], [8.825, 1.605, 10.382], [1.579, 1.343, 10.66], [0.487, 7.034, 8.191], [4.283, 6.424, 1.143], [6.21, 7.588, 2.161], [3.977, 2.146, 10.3], [8.055, 2.461, 1.967], [9.717, 8.431, 8.972], [0.037, 5.679, 0.471], [5.07, 4.426, 9.804], [5.581, 10.082, 2.39], [9.776, 4.392, 2.045]], "P": [[0.331, 8.761, 5.672], [0.269, 6.956, 1.387], [5.811, 6.244, 1.473], [3.493, 7.371, 9.426], [2.981, 1.189, 11.038], [7.836, 0.795, 9.458], [7.037, 10.705, 2.126], [7.624, 2.49, 6.973], [7.109, 7.955, 5.253]], "Si": [[11.346, 9.752, 0.57], [4.906, 3.342, 10.939], [3.096, 6.886, 2.178], [2.518, 9.993, 10.359], [9.825, 10.007, 9.336], [0.84, 10.814, 7.81], [10.381, 7.44, 7.889], [5.672, 5.585, 8.882], [1.821, 6.978, 7.274], [6.605, 5.052, 4.11], [3.962, 2.587, 1.962], [2.153, 4.087, 6.349], [8.918, 3.392, 2.949], [9.707, 1.557, 5.167], [11.118, 4.245, 1.19], [6.666, 1.957, 1.385], [1.983, 4.217, 3.336], [8.585, 4.991, 8.466], [9.993, 2.784, 10.154], [5.099, 3.827, 6.448], [0.206, 2.178, 7.557], [5.304, 8.629, 3.058]], "Y": [[9.512, 10.001, 3.441]]}}, "structure_relaxed_by_dft": {"cubic_cell_side_angstrom": 11.491, "positions_angstrom": {"O": [[6.96, 6.44, 4.874], [9.291, 4.152, 9.664], [11.334, 6.768, 2.784], [10.467, 10.27, 10.821], [6.757, 0.362, 1.067], [3.784, 8.175, 2.96], [1.401, 7.687, 5.861], [1.808, 10.236, 8.958], [8.134, 1.991, 5.688], [1.83, 7.302, 1.292], [8.053, 9.75, 1.624], [1.457, 9.872, 0.082], [5.845, 5.266, 2.705], [6.62, 5.83, 0.343], [10.784, 10.78, 8.268], [10.598, 2.209, 6.415], [5.468, 2.178, 2.45], [6.346, 2.792, 0.056], [11.118, 8.125, 0.599], [9.596, 6.1, 7.825], [3.122, 3.063, 3.212], [6.124, 2.631, 7.053], [3.02, 7.844, 8.021], [7.595, 11.392, 3.407], [9.949, 0.028, 5.024], [8.001, 4.277, 3.903], [3.51, 8.729, 10.276], [3.546, 11.245, 10.746], [8.227, 3.93, 7.284], [7.202, 8.129, 6.703], [8.318, 8.475, 4.407], [10.868, 3.177, 0.032], [7.283, 5.72, 9.012], [11.487, 9.131, 4.327], [5.307, 5.15, 7.418], [2.414, 5.6, 6.893], [1.505, 4.115, 4.883], [0.91, 3.898, 2.196], [11.018, 10.48, 1.908], [0.978, 9.976, 6.487], [2.672, 6.31, 9.997], [1.14, 3.474, 7.42], [5.822, 8.592, 4.602], [6.472, 0.878, 9.763], [10.962, 2.25, 9.009], [8.449, 10.892, 9.313], [8.2, 1.544, 8.068], [3.305, 1.338, 1.138], [10.546, 8.306, 6.495], [4.09, 3.77, 0.83], [9.912, 2.478, 3.884], [2.715, 5.68, 3.158], [5.009, 7.045, 9.291], [1.179, 0.893, 7.482], [5.634, 4.183, 5.002], [3.601, 3.347, 6.424], [8.89, 1.626, 10.427], [1.599, 1.354, 10.708], [0.473, 7.087, 8.223], [4.302, 6.436, 1.151], [6.229, 7.613, 2.143], [4.0, 2.142, 10.351], [8.092, 2.464, 1.974], [9.743, 8.487, 8.995], [0.037, 5.711, 0.498], [5.107, 4.427, 9.85], [5.628, 10.115, 2.405], [9.83, 4.387, 2.067]], "P": [[0.32, 8.804, 5.708], [0.279, 6.985, 1.406], [5.827, 6.26, 1.479], [3.493, 7.394, 9.471], [2.999, 1.188, 11.083], [7.89, 0.829, 9.509], [7.077, 10.752, 2.148], [7.657, 2.525, 7.014], [7.174, 7.98, 5.248]], "Si": [[11.389, 9.781, 0.567], [4.932, 3.343, 10.987], [3.115, 6.902, 2.187], [2.514, 10.03, 10.394], [9.863, 10.061, 9.377], [0.841, 10.865, 7.846], [10.409, 7.485, 7.92], [5.687, 5.605, 8.931], [1.813, 7.007, 7.308], [6.643, 5.078, 4.121], [3.984, 2.595, 1.963], [2.158, 4.105, 6.367], [8.955, 3.391, 2.963], [9.736, 1.558, 5.204], [11.171, 4.266, 1.202], [6.697, 1.96, 1.398], [1.999, 4.229, 3.345], [8.617, 5.024, 8.499], [10.051, 2.814, 10.189], [5.118, 3.865, 6.477], [0.207, 2.185, 7.587], [5.341, 8.655, 3.061]], "Y": [[9.567, 10.051, 3.462]]}}, "run_times": ["melt and quench on the learned potential PET-MAD-S 1.6 (with VASP's single points, to correct its pressure), 6 runs (96 to 100 atoms): 3,367 to 5,491 s each on 4 vCPUs (Intel Xeon).", "r²SCAN+rVV10 relaxation in VASP, 6 runs (96 to 100 atoms): 203 to 877 s each on 16 vCPUs (AMD EPYC, Intel Xeon).", "r²SCAN response to a field in VASP, 4 runs (96 to 100 atoms): 947 to 1,595 s each on 16 vCPUs (AMD EPYC, Intel Xeon).", "r²SCAN response to a field in VASP (again, by damped steps, as the Born charges had missed their sum rule), 4 runs (96 to 100 atoms): 988 to 3,371 s each on 16 vCPUs (AMD EPYC, Intel Xeon).", "r²SCAN+rVV10 force constants in VASP, 4 runs (96 to 100 atoms): 430 to 1,077 s each on 16 vCPUs (AMD EPYC, Intel Xeon).", "r²SCAN+rVV10 elastic constants in VASP, 6 runs (96 to 100 atoms): 886 to 1,231 s each on 16 vCPUs (AMD EPYC, Intel Xeon).", "HSE06 levels in VASP, 4 runs (96 to 100 atoms): 172 to 301 s each on 16 vCPUs (AMD EPYC).", "r²SCAN optical spectrum in VASP, 4 runs (96 to 100 atoms): 576 to 932 s each on 16 vCPUs (AMD EPYC)."]}